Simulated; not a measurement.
{"material": "amorphous Sb₁₁Se₈₂S₇", "nominal_atomic_percent": {"S": 7.0, "Sb": 11.0, "Se": 82.0}, "how_its_cells_were_made": "A learned potential (a NEP) cooled 6 melts of about 100 atoms (starting temperature 1200 K) at 0.7 K/ps, under 0.3 GPa, and another, PET-MAD, annealed them. VASP, in r²SCAN+rVV10 without spin, then relaxed each glass's atoms and volume at 0 K. The melts were cooled under a load, which was chosen to bring six trial glasses near their measured densities. So fast a quench leaves more disorder than a real glass has, and the composition may really crystallise or unmix.", "cell": "Number 6 of 6. One cell's values scatter about the glass's.", "atoms_in_the_cell": {"S": 7, "Sb": 10, "Se": 80}, "structure": {"method": "A learned potential's quench, last relaxed in r²SCAN+rVV10 by our DFT code.", "cubic_cell_side_angstrom": 14.36, "positions_angstrom": {"S": [[2.38, 1.9, 12.59], [1.61, 11.4, 4.42], [13.46, 7.53, 3.68], [0.7, 0.63, 3.69], [2.38, 10.07, 0.35], [8.9, 2.57, 2.53], [4.18, 6.19, 2.55]], "Sb": [[9.23, 8.57, 2.02], [6.0, 4.95, 1.37], [8.51, 6.81, 6.26], [4.47, 4.29, 12.39], [7.84, 3.11, 4.7], [10.65, 9.73, 12.99], [8.49, 6.69, 12.53], [2.53, 7.57, 7.32], [12.03, 5.79, 14.0], [4.45, 4.43, 5.29]], "Se": [[1.06, 3.52, 7.76], [2.2, 3.45, 4.46], [11.17, 1.48, 7.61], [12.09, 3.62, 12.45], [11.84, 12.97, 9.85], [7.95, 5.64, 4.01], [13.71, 9.89, 8.9], [3.19, 5.52, 8.87], [14.35, 8.63, 12.31], [0.74, 1.58, 10.93], [4.48, 3.15, 0.36], [10.12, 10.03, 6.4], [11.13, 2.14, 14.0], [9.18, 10.71, 9.86], [12.47, 4.54, 2.01], [11.85, 14.19, 11.87], [6.84, 5.89, 8.91], [1.19, 7.09, 0.77], [1.46, 0.95, 1.65], [1.17, 7.04, 3.09], [7.31, 3.69, 9.48], [8.33, 13.08, 12.69], [4.91, 6.65, 10.09], [10.26, 0.37, 5.75], [9.11, 1.5, 11.11], [1.85, 0.2, 6.48], [5.65, 6.38, 13.48], [10.9, 7.53, 11.56], [6.31, 14.01, 9.85], [11.57, 0.99, 3.87], [9.7, 4.63, 7.2], [12.9, 0.1, 8.34], [2.89, 12.46, 5.74], [1.46, 10.85, 8.49], [5.58, 0.67, 6.36], [12.83, 2.35, 1.22], [7.19, 10.37, 5.0], [14.22, 10.43, 5.58], [0.93, 4.83, 14.32], [5.46, 10.04, 6.69], [5.43, 11.48, 3.68], [7.76, 0.94, 13.09], [9.29, 3.8, 10.92], [9.49, 5.45, 0.22], [3.02, 9.25, 9.25], [2.94, 0.11, 8.53], [13.38, 10.46, 11.16], [3.86, 0.35, 12.42], [4.87, 7.79, 6.16], [5.9, 10.62, 11.33], [5.47, 2.84, 3.55], [13.88, 13.69, 12.93], [2.2, 9.42, 12.56], [10.75, 7.93, 5.54], [1.98, 5.29, 12.28], [0.78, 4.8, 5.72], [2.99, 12.9, 13.69], [7.28, 9.22, 10.11], [4.92, 12.1, 9.77], [4.48, 9.32, 0.56], [6.5, 0.14, 1.65], [7.3, 14.25, 7.73], [4.98, 2.78, 7.3], [10.46, 9.21, 8.67], [13.28, 13.68, 3.74], [12.91, 6.15, 7.61], [8.78, 0.37, 2.51], [9.24, 10.81, 3.1], [6.16, 12.16, 1.58], [13.18, 9.74, 3.61], [4.81, 8.32, 2.66], [3.28, 13.75, 1.49], [11.61, 8.81, 0.88], [13.19, 11.88, 14.34], [1.33, 13.85, 10.16], [9.36, 12.2, 0.34], [11.46, 13.03, 1.05], [11.71, 4.87, 6.02], [8.14, 9.05, 13.83], [13.64, 4.5, 9.06]]}}, "density": {"method": "The volume that VASP's r²SCAN+rVV10 gave after the learned potential's quench.", "known_error": "It was about 4% under the measured density in 32 chalcogenide glasses and films.", "g_per_cm3": 4.35}, "thermal_conductivity": {"method": "Calculated by the harmonic theory of Allen and Feldman, in r²SCAN+rVV10 without spin, by our plane-wave PAW DFT code. That relaxed the cell's atoms again at its volume, to 0.003 eV/Å, and found its force constants by perturbation theory, at 300 eV and Γ. They were interpolated to 4×4×4 wavevectors, with the long-ranged forces of the Born charges. A mode's diffusivity sums its couplings to the others by the heat flux, and we gave that sum's delta function a Gaussian's standard deviation of 0.36 meV, which is four spacings of the lower half of the modes. The modes have Bose–Einstein statistics, and the structure is frozen at every temperature. Anharmonicity, the long free paths of sound waves, any electrons' heat and a film's interfaces are left out.", "known_error": "It usually reads low, and it failed its check on changes. For about 35 chalcogenide glasses and films at room temperature, it gave a median of about 0.75 of the measured value, and 0.6 to 1.15 for eight in ten. Most bulk selenides read about 0.7, as did Ge₂Sb₂Te₅, the best-measured film, while one laboratory's films and two Te-rich glasses mostly read high. It followed the changes among bulk Ge–Ga–Se glasses, but among like tellurides it did worse than assuming none. Other temperatures are unchecked, and many such glasses soften or crystallise below 600 K.", "at_300_k_w_per_m_k": 0.137, "along_x_y_and_z_at_300_k_w_per_m_k": [0.137, 0.129, 0.146], "by_temperature_w_per_m_k": {"100 K": 0.128, "150 K": 0.134, "200 K": 0.136, "250 K": 0.137, "300 K": 0.137, "400 K": 0.138, "500 K": 0.138, "600 K": 0.138}}, "run_times": ["r²SCAN+rVV10 relaxation, perturbation theory with a field and Allen–Feldman sums in our DFT code (97 atoms): 1,127 s on 16 vCPUs (AMD EPYC)."]}